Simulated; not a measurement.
{"formula": "YIrSi2", "space_group": "Immm", "property": "Mössbauer parameters", "of": {"nucleus": "193Ir"}, "method": {"name": "r²SCAN", "program": "our DFT code", "known_error": "These runs use's own PAW data, which differ from the ground state's."}, "notes": ["Spin–orbit coupling is left out, which can move the gradients at and beside Ir. In our tests it moved some heavy elements' by next to nothing, and Bi's in Bi₂Se₃ by over half."], "structure": {"cell": {"a": 4.182, "b": 8.602, "c": 15.744}, "sites": [["Y", "4g", 0, 0.2431, 0], ["Y", "4i", 0, 0, 0.2058], ["Ir", "8l", 0, 0.2474, 0.3545], ["Si", "4i", 0, 0, 0.4226], ["Si", "4j", 0.5, 0, 0.0752], ["Si", "8l", 0, 0.3452, 0.201]], "relaxed_in": "r²SCAN", "starting_structure": "a calculated one, made by putting other elements into a structure from the Materials Project or the Crystallography Open Database and relaxing it with the learned potential PET-OMat"}, "values": {"sites": {"Ir": {"isomer_shift_mm_per_s": 0.74, "quadrupole_splitting_mm_per_s": -2.83, "Vzz_1e21_V_per_m2": -17.4, "asymmetry": 0.58, "Vzz_axis": "at 38° to its shortest bond (to Si)"}}}, "ground_state": {"method": "r²SCAN", "program": "our DFT code", "energy_above_hull_meV_per_atom": 18, "magnetic_order": "none"}, "notes_on_the_results": {"notes": ["The parameters are for atoms at rest. Velocities are for the γ ray of 73 keV. The splitting has the sign of eQVzz, for the ground level's tabulated quadrupole moment Q of +751 mb (Stone, IAEA, INDC(NDS)-0833, 2021).", "By Löwdin's projections in our DFT code, Ir's d orbitals hold 8.10 electrons, and dxy + dx²−y² − (dxz + dyz)/2 − dz² is −0.01, with z along the axis of Vzz. These counts move charge from anions to cations, so they compare only between sites with like neighbours, and to about 0.03 electron. A positive imbalance makes Vzz more positive, but uneven p orbitals, which aren't counted, often outweigh it.", "The isomer shift is against Ir metal, from the density at the nucleus by a straight line that is fitted to the measured shifts of 7 sites. So few sites make the known error itself unsure, and five of them are complex ions, which we calculated in salts of our own choice.", "The remaining notes are on the crystal's structure and ground state.", "An estimate puts this formula's other structure higher. It rests on a stored DFT result in ABINIT's r²SCAN, shifted by a fit to the scale of our DFT code's r²SCAN. Only the shift depends on a structure that a learned potential relaxed."]}, "run_times": {"this_property": ["Our DFT code, r²SCAN single point with electric field gradients (16 atoms, 640 k-points): 67 s on 4 vCPUs (Intel Xeon).", "Our DFT code, r²SCAN single point with electric field gradients on a coarser k-mesh as a check (16 atoms, 384 k-points): 57 s on 4 vCPUs (Intel Xeon).", "Our DFT code, r²SCAN single point (16 atoms, 384 k-points): 15 s on 16 vCPUs (AMD EPYC).", "Together these used 12 vCPU-minutes."]}}